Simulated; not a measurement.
{"formula": "La2BiTe", "space_group": "R-3m", "property": "relaxed structure and formation energy", "method": {"name": "r²SCAN+rVV10", "program": "our DFT code"}, "notes": ["A learned potential took the relaxation's first steps, and DFT finished it. No distortion of lower symmetry was looked for, except any that an order of spins or orbitals brings, so the crystal may be unstable against one.", "The values with spin–orbit coupling rest on a further run, with no atom moved. All the others leave it out. In our tests on six compounds, our DFT code and VASP differed by 0.01 eV per atom on average in the coupling's effect on the formation energy.", "The hull is built from a list of measured and predicted phases of these elements, in the same method. Most of those were relaxed by a learned potential and then loosely by DFT, which in a few left the potential's cell as it was.", "Without spin–orbit coupling, which lowers free atoms of Tl, Pb, Bi and Po, the cohesive energy is too high.", "The states at the Fermi level are averaged over about 0.1 eV.", "The formation energy is relative to double hcp La, rhombohedral Bi and trigonal Te."], "values": {"formation_energy_eV_per_atom": -1.594, "energy_above_hull_meV_per_atom": 0, "cohesive_energy_eV_per_atom": 4.97, "band_gap_eV": 0.0, "states_at_fermi_level_per_eV_per_atom": 0.46, "unenhanced_sommerfeld_coefficient_mJ_per_K2_per_mol_of_atoms": 1.09, "density_g_per_cm3": 7.27, "volume_Å3_per_atom": 35.06, "magnetic_order": "none", "formation_energy_with_spin_orbit_eV_per_atom": -1.583, "band_gap_with_spin_orbit_eV": 0.0, "states_at_fermi_level_with_spin_orbit_per_eV_per_atom": 0.47, "dimensions_of_bonding": 3, "is_polar": false, "nearest_neighbours_Å": {"La–Bi": 3.27, "La–Te": 3.28}, "neighbours": {"La": "3 Bi at 3.27 Å and 3 Te at 3.28 Å", "Bi": "6 La at 3.27 Å [octahedron]", "Te": "6 La at 3.28 Å [TeLa₆ octahedron]"}, "lowest_mixture_of_other_formulas": [{"formula": "La3Bi2Te", "space_group": "Immm", "share_of_atoms": 0.75, "formation_energy_eV_per_atom": -1.51, "structure_is_from": "OQMD"}, {"formula": "LaTe", "space_group": "Fm-3m", "share_of_atoms": 0.25, "formation_energy_eV_per_atom": -1.842, "structure_is_from": "the Materials Project"}], "energy_above_that_mixture_meV_per_atom": -1}, "structure": {"cell": {"a": 4.641, "c": 22.562}, "sites": [["La", "6c", 0, 0, 0.2506], ["Bi", "3a", 0, 0, 0], ["Te", "3b", 0, 0, 0.5]], "relaxed_in": "r²SCAN+rVV10", "before_relaxation": {"source": "a calculated one from the Alexandria database", "space_group": "R-3m", "cell": {"a": 4.656, "c": 22.666}, "sites": [["La", "6c", 0, 0, 0.25], ["Bi", "3a", 0, 0, 0], ["Te", "3b", 0, 0, 0.5]]}}, "notes_on_the_results": {"notes": ["Through its 3 Te, La shares edges with 3 La, and corners with 9 La (La–Te–La 90 to 180°). That count leaves out Bi.", "Another structure of this formula, one from Alexandria in space group I4_1/amd, lies 4 meV per atom below the crystal, which counts as a tie, and has nearly the same volume.", "No lower state came from starting with parallel spins."], "on_the_method": {"known_error": "On compounds with a large volume per atom in our tests, it missed measured formation enthalpies by 0.06 eV per atom and volumes by 1.7% on average. Its competing phases and elements may have used any of our builds. Put on one zero, their energies agreed within 0.13 meV per atom in nine of ten, but about one magnetic run in fifty ended in another state."}}, "run_times": {"relaxation_and_ground_state": ["The learned potential PET-MAD, first guess at the structure, which DFT may not use (4 atoms): 15 s on 4 vCPUs (AMD EPYC).", "Our DFT code, r²SCAN+rVV10 single point, 4 runs (4 atoms): from 6 s (256 k-points, light settings) to 10 s (256 k-points, spin-polarised, light settings) on 4 vCPUs (AMD EPYC), summing to 34 s.", "Our DFT code, r²SCAN+rVV10 relaxation (4 atoms, 256 k-points, 5 steps): 14 s on 4 vCPUs (AMD EPYC).", "Our DFT code, r²SCAN+rVV10 relaxation (4 atoms, 1,568 k-points, 4 steps): 13 s on 16 vCPUs (AMD EPYC).", "Our DFT code, r²SCAN+rVV10 single point with band energies (4 atoms, 392 k-points, bands at 154 k-points): 17 s on 4 vCPUs (AMD EPYC).", "Our DFT code, r²SCAN+rVV10 single point with density of states (4 atoms, 1,323 k-points): 9 s on 16 vCPUs (AMD EPYC).", "Our DFT code, r²SCAN+rVV10+SOC single point with density of states (4 atoms, 1,323 k-points): 21 s on 16 vCPUs (AMD EPYC).", "Together these used 17 vCPU-minutes."]}}